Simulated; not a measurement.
{"formula": "Al2Te5", "space_group": "C2/m", "property": "doping limits", "method": {"name": "r²SCAN+rVV10 supercells of the charged native defects, at one k-point, corrected for their size, and set against HSE06's band edges", "program": "VASP 6.6.1, with our DFT code for the band edges and the permittivity, and pydefect 0.10.1 for the correction", "known_error": "Where two crystals' limits differed by 0.75 eV or more, the one with the lower value had reached the higher measured carrier density in 26 of 26 p-type pairs, mostly against three oxides, and 36 of 47 n-type ones, and in wide gaps the limits can be too hopeful by 0.7 eV or more."}, "notes": ["A limit is the Fermi level at which the first of these native defects costs nothing, and says nothing of whether a dopant dissolves or is shallow.", "The remaining notes are on the crystal's structure and ground state.", "Without spin–orbit coupling, a narrow gap in r²SCAN+rVV10 of a compound of Sb, Te, Hg or Tl can be too wide as well as too narrow."], "values": {"host_band_gap_eV": 1.43, "p_type_limit_above_valence_band_eV": -0.26, "n_type_limit_below_conduction_band_eV": 0.36, "growth_for_these_limits": "the best for each doping"}, "structure": {"cell": {"a": 13.705, "b": 4.168, "c": 9.945, "beta": 126.79}, "sites": [["Al", "4i", 0.3726, 0, 0.5972], ["Te", "2a", 0, 0, 0], ["Te", "4i", 0.182, 0, 0.607], ["Te", "4i", 0.4116, 0, 0.1242]], "relaxed_in": "r²SCAN+rVV10", "starting_structure": "a calculated one from the Materials Project"}, "ground_state": {"method": "r²SCAN+rVV10", "program": "our DFT code", "energy_above_hull_meV_per_atom": 0, "magnetic_order": "none"}, "notes_on_the_results": {"notes": ["The limits are from vacancies of Al and Te; interstitial Al and Te; the antisites Al on Te and Te on Al. Net charges are in brackets, with any spin. The elements' usual charges are no guide here, so each is taken with its electrons paired at growing charges of both signs, up to one that is too great for it, and beyond 4 only as far as its ions' full charges lead. Unpaired electrons are tried where one of those states has a level for them. A listed state needn't be the defect's stable one anywhere in the gap, and at a high charge may include carriers that the host traps beside it. A defect that rebuilds its bonds in a way that wasn't calculated may cost less, which would make a limit too hopeful. The supercell has 49 atoms, and its images lie 9.9 Å apart. There, at one mean-value k-point, away from Γ, VASP relaxed 115 defect structures with PBEsol, and then, with r²SCAN+rVV10, each defect's best at each charge that it held. A relaxation stops, often at its first step in the second functional, once it is predicted to gain under 4 meV more in the first or 8 meV in the second, and that gain is counted. One that runs out of steps may have up to 50 meV left. The size correction (after Kumagai and Oba) uses a static permittivity of 8 to 55 by axis.", "Aligned by the mean electrostatic potential, HSE06's valence-band top lies 0.19 eV below r²SCAN+rVV10's, and its conduction-band bottom 0.07 eV above r²SCAN+rVV10's, whose gap is 1.16 eV with the supercell's settings. These values leave out spin–orbit coupling, which narrows the ground state's gap by 0.03 eV. The chemical potentials are bounded by the crystal's competing phases, calculated in our DFT code with r²SCAN+rVV10 at 0 K. Any lower form of its own formula is ignored.", "p-type limit: −0.26 eV, counted from the valence-band top into the gap, and so inside the band. Only with the Fermi level there would interstitial Al (3+) cost nothing. By HSE06's edges that is too near the edge to tell whether p-type doping is hindered. This is in the growth that favours p-type doping most, with chemical potentials, counted from the elements at 0 K, of −1.34 eV for Al and 0.00 eV for Te, in equilibrium with elemental Te.", "In that growth, with the Fermi level at the valence-band top, the formation energies, in the order in which the donors would pin it, are 0.78 eV for interstitial Al (3+), 0.88 eV for the Te vacancy (3+, spin 1/2), 1.20 eV for interstitial Te (4+), 1.33 eV for the Te vacancy (4+), 0.68 eV for the Te vacancy (2+), 1.12 eV for interstitial Te (3+, spin 1/2), 1.63 eV for Al on Te (3+), 1.10 eV for interstitial Te (2+), 0.66 eV for Te on Al (+), 1.32 eV for interstitial Al (2+, spin 1/2), 0.77 eV for Al on Te (+), 4.11 eV for Al on Te (5+), 3.35 eV for Al on Te (4+, spin 1/2), 2.01 eV for Al on Te (2+, spin 1/2), 1.11 eV for the Te vacancy (+, spin 1/2), 1.69 eV for interstitial Te (+, spin 1/2) and 2.02 eV for interstitial Al (+, spin 1). Where a defect costs more at a greater charge, by these energies it never takes that charge with the Fermi level in the gap. Interstitial Al (3+) has 4 Te at 2.67 to 2.76 Å.", "n-type limit: 0.36 eV, counted from the conduction-band bottom into the gap. With the Fermi level there, the Al vacancy (3−) costs nothing. This is in the growth that favours n-type doping most, with chemical potentials, counted from the elements at 0 K, of −1.27 eV for Al and −0.03 eV for Te, in equilibrium with solid Al₂Te₃ from the Materials Project.", "In that growth, with the Fermi level at the conduction-band bottom, the formation energies, in the order in which the acceptors would pin it, are −1.09 eV for the Al vacancy (3−), −0.67 eV for the Te vacancy (2−), −0.66 eV for the Al vacancy (2−, spin 1/2), −0.23 eV for Te on Al (3−), 0.06 eV for Te on Al (−), 0.26 eV for Te on Al (2−, spin 1/2), 0.31 eV for the Al vacancy (−), 0.43 eV for the Te vacancy (−, spin 1/2), 1.80 eV for interstitial Te (4−), 1.69 eV for interstitial Te (3−, spin 1/2), 2.09 eV for interstitial Al (3−), 2.43 eV for Al on Te (3−), 1.70 eV for interstitial Te (2−), 1.94 eV for interstitial Al (2−, spin 1/2), 2.29 eV for Al on Te (2−, spin 1/2), 1.34 eV for Al on Te (−), 2.14 eV for interstitial Te (−, spin 1/2) and 2.23 eV for interstitial Al (−). Where a defect costs more at a greater charge, by these energies it never takes that charge with the Fermi level in the gap. For a lower form of interstitial Te (4−) there is only a rough estimate from PBEsol, by which it would pin the Fermi level later. Around the Al vacancy (3−), its 4 nearest Te (at first 2.57 to 2.68 Å away) move by up to 0.3 Å outwards.", "The Al vacancy (+), Te on Al (3+) and Te on Al (2+) are left out, since each doesn't hold that charge here, and takes electrons from the valence band or from distant atoms. The Te vacancy (4−), the Te vacancy (3−), interstitial Al (4−), Te on Al (5−) and Te on Al (4−) are left out, since each doesn't hold that charge here, and gives electrons to the conduction band or to distant atoms. Whether a defect holds a charge was tested only in PBEsol or r²SCAN, so a state that is left out might be held with the Fermi level between r²SCAN's band edge and HSE06's. The p-type limit lies beyond r²SCAN's own band edge, so such a state could pin the Fermi level sooner. A hole or an electron in a wide orbital that is made of a band's own states is taken to move with that band's edge from r²SCAN to HSE06. The formation energies above include that change, which is 0.19 eV for the Te vacancy (+, spin 1/2), 0.38 eV for Al on Te (5+), 0.19 eV for Al on Te (4+, spin 1/2), 0.19 eV for the Te vacancy (−, spin 1/2) and 0.07 eV for interstitial Te (3−, spin 1/2)."]}, "run_times": {"this_property": ["Our DFT code, r²SCAN single point, 2 runs (7 atoms): 9 s (48 k-points) and 14 s (180 k-points) on 4 vCPUs (AMD EPYC).", "Our DFT code, r²SCAN single point with band energies, 4 runs (7 atoms): from 9 s (48 k-points, bands at 10 k-points) to 16 s (48 k-points, bands at 61 k-points) on 4 vCPUs (AMD EPYC), summing to 54 s.", "Our DFT code, HSE06 single point with band energies (7 atoms, 81 k-points, bands at 8 k-points): 2.5 min on 16 vCPUs (AMD EPYC).", "Our DFT code, r²SCAN DFPT Γ-point phonons, permittivity and Born charges with their ground state (7 atoms, 81 k-points, 192-point k-mesh for the density and further k-points of its own for the field's response): 77 s on 16 vCPUs (AMD EPYC).", "pydefect, finite-size charge corrections, 152 runs: 2 to 4 s each on 4 vCPUs, summing to 7.1 min.", "Its runs, timed or not, include those on the perfect crystal, and any on an element, but not those behind its hull of competing phases."]}}